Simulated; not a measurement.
{"formula": "OsS2", "space_group": "Pa-3", "property": "relaxed structure and ground state", "method": {"name": "BLYP", "program": "dft", "in_general": "The crystal is relaxed with density functional theory in a plane-wave PAW code, using BLYP, a GGA functional, with spin. DFT starts from a learned potential's guess (PET-MAD or PET-OMat) where that lies near the starting structure, and from the starting structure too where the guess goes far. A few collinear magnetic orders are tried wherever a moment survives, and the relaxation keeps the starting symmetry unless such an order lowers it. All this is at 0 K, for perfectly ordered crystals, without zero-point energy, spin–orbit coupling, a Hubbard U or long-range dispersion forces."}, "structure": {"cell": {"a": 5.778}, "sites": [["Os", "4a", 0, 0, 0], ["S", "8c", 0.3822, 0.3822, 0.3822]], "relaxed_in": "BLYP", "starting_structure": "a measured one from the Crystallography Open Database", "before_relaxation": {"space_group": "Pa-3", "cell": {"a": 5.619}, "sites": [["Os", "4a", 0, 0, 0], ["S", "8c", 0.3862, 0.3862, 0.3862]]}}, "values": {"volume_Å3_per_atom": 16.08, "density_g_per_cm3": 8.76, "formation_energy_eV_per_atom": -0.268, "band_gap_eV": 0.0, "magnetic_order": "none"}, "measured": ["Measured at an unlisted temperature: a = 5.619 Å (Stingl et al., Zeitschrift für Kristallographie, 1992; COD 9008419). The relaxed volume is 8.7% larger. In the measured cell, the relaxed fractional coordinates put every atom within 0.04 Å of its measured place. One S atom's nearest S in the measured crystal lies at 2.22 Å, and in the relaxed one those two lie 2.36 Å apart. Either the calculation or the measurement may be at fault, since published coordinates are often much less sure than the cell."], "notes_on_the_results": {"notes": ["Relaxed OsS₂: space group Pa-3, 12 atoms in the primitive cell, 16.08 Å³ per atom, 8.76 g/cm³", "Neighbours: Os has 6 S at 2.41 Å [OsS₆ octahedron, angles 85 to 95°]. S has 1 S at 2.36 Å and 3 Os at 2.41 Å.", "Formation energy: −0.268 eV per atom, from hcp Os (space group P6_3/mmc) and orthorhombic S₈ (space group Fddd).", "Magnetism: no moments. No lower state came from starting with parallel spins.", "Band gap (BLYP): none, as the valence and conduction bands overlap, by at least 0.15 eV. The density of states at the Fermi level, averaged over about 0.1 eV, is 0.04 per eV per atom."]}, "run_times": {"this_calculation": ["BLYP single point, 5 runs (12 atoms): from 6 s (54 k-points, spin-polarised) to 23 s (250 k-points, spin-polarised, light settings) on 4 vCPUs (Intel Xeon), summing to 51 s.", "BLYP relaxation, 2 runs (12 atoms): 10 s (250 k-points, 2 steps) and 17 s (5×5×5 k-mesh, 6 steps) on 4 vCPUs (Intel Xeon).", "BLYP single point with band energies, 3 runs (12 atoms, 250 k-points): from 5 s (bands at 14 k-points) to 12 s (bands at 69 k-points) on 4 vCPUs (Intel Xeon), summing to 23 s.", "BLYP single point with band energies (12 atoms, 250 k-points, bands at 226 k-points): 8 s on 16 vCPUs (Intel Xeon).", "Together these used 8.9 vCPU-minutes."]}}